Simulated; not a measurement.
{"formula": "La8CoZn2", "space_group": "C2/m", "property": "electric field gradients and quadrupole couplings", "method": {"name": "r²SCAN", "program": "dft", "known_error": "In our tests on 74 crystals, none a known magnet or with a U, 83 quadrupole couplings lay typically 10% from the measured ones, but small ones can be far off, and in four salts with nearly degenerate d orbitals Fe's Mössbauer splittings were mostly 1.6 to 3 times too large."}, "notes": ["The gradients are for atoms at rest. Vzz is the tensor's principal value of largest size. A coupling is the size of eQVzz/h, for the isotope's tabulated quadrupole moment Q (Stone, IAEA, INDC(NDS)-0833, 2021). A site's number counts its element's sites in the structure's order.", "The gradients are those of the magnetic state, whose order, uneven filling of the orbitals or slight distortion can give a site a gradient or an asymmetry that the structure's symmetry forbids. Where it makes a site's atoms differ, the largest is given. An NQR line leaves out the hyperfine field of that order, which would split it.", "The remaining notes are on the crystal's structure and ground state.", "r²SCAN puts the magnetic metals Cr, Fe and Co too low in energy beside many of their compounds, so one that has been made can seem unstable, most of all where that element is among its competing phases.", "r²SCAN can give a metal moments that are too large, or that the real one lacks, and can choose the wrong order."], "caution": "Some of these results are doubtful; see the notes after them.", "structure": {"cell": {"a": 18.698, "b": 5.259, "c": 6.904, "beta": 101.78}, "sites": [["La", "4i", 0.088, 0, 0.4385], ["La", "4i", 0.1579, 0, 0.9534], ["La", "4i", 0.2976, 0, 0.6953], ["La", "4i", 0.4738, 0, 0.2008], ["Co", "2a", 0, 0, 0], ["Zn", "4i", 0.3085, 0, 0.2624]], "relaxed_in": "r²SCAN", "starting_structure": "a calculated one from the Alexandria database"}, "values": {"sites": {"La1": {"Vzz_1e21_V_per_m2": -6.27, "asymmetry": 0.86, "isotope": "139La", "quadrupole_coupling_size_MHz": 31.2, "highest_NQR_line_MHz": 6.17}, "La2": {"Vzz_1e21_V_per_m2": 7.36, "asymmetry": 0.46, "isotope": "139La", "quadrupole_coupling_size_MHz": 36.7, "highest_NQR_line_MHz": 7.69}, "La3": {"Vzz_1e21_V_per_m2": -4.82, "asymmetry": 0.42, "isotope": "139La", "quadrupole_coupling_size_MHz": 24.0, "highest_NQR_line_MHz": 5.05}, "La4": {"Vzz_1e21_V_per_m2": 3.44, "asymmetry": 0.73, "isotope": "139La", "quadrupole_coupling_size_MHz": 17.2, "highest_NQR_line_MHz": 3.47}, "Co": {"Vzz_1e21_V_per_m2": 1.11, "asymmetry": 0.33, "Vzz_axis": "at 30° to its shortest bond (to La)", "isotope": "59Co", "quadrupole_coupling_size_MHz": 11.3, "highest_NQR_line_MHz": 2.39}, "Zn": {"Vzz_1e21_V_per_m2": -2.81, "asymmetry": 0.45, "isotope": "67Zn", "quadrupole_coupling_size_MHz": 8.3, "highest_NQR_line_MHz": 2.4}}}, "ground_state": {"method": "r²SCAN", "program": "dft", "energy_above_hull_meV_per_atom": 45, "magnetic_order": "antiferromagnetic"}, "notes_on_the_results": {"notes": ["By Löwdin's projections, Co's d orbitals hold 7.78 electrons, and dxy + dx²−y² − (dxz + dyz)/2 − dz² is +0.03, with z along the axis of Vzz. These counts move charge from anions to cations, so they compare only between sites with like neighbours, and to about 0.03 electron. A positive imbalance makes Vzz more positive, but uneven p orbitals, which aren't counted, often outweigh it.", "At La1, La2, La3, La4 and Zn, a coarser mesh of k-points may change the gradient by up to a quarter, or by 0.04 × 10²¹ V/m² where it is small.", "Where the asymmetry is near 1, Vzz's sign and axis say little."]}, "run_times": {"this_property": ["r²SCAN single point with electric field gradients, 2 runs (22 atoms, spin-polarised): 3.3 min (140 k-points) and 4.2 min (288 k-points) on 16 vCPUs.", "r²SCAN single point (22 atoms, 144 k-points, spin-polarised): 4.4 min on 16 vCPUs (Intel Xeon).", "Together these used 3.2 vCPU-hours."]}}